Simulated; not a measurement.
{"formula": "RbClO4", "space_group": "Pnma", "property": "phonon spectrum", "method": {"name": "harmonic phonons by finite displacements in r²SCAN", "program": "The DFT code for the forces and phonopy 4.13 for the interpolation, with our own scripts for the force constants and sums", "known_error": "In our tests of r²SCAN on insulators without moments, the highest optical frequency at Γ, without any longitudinal shift, was typically 1.3% from the measured one (91 crystals) and the entropy at 298 K 1.2% (62), with nine in ten within about 6 and 4%, but one soft polar mode was 30% too low."}, "notes": ["The force constants are from frozen waves at 8 distinct wavevectors, on a superlattice that is at least 11 Å across.", "The LO–TO splitting is from Born charges and ε∞ found by perturbation theory with r²SCAN.", "The optical frequencies at Γ are without the shift of the longitudinal modes.", "The sums over the modes are given whether or not the crystal survives to each temperature, and leave out anharmonicity and thermal expansion.", "An instability between the calculated wavevectors could be missed, as could a weak one to a uniform strain.", "The Debye temperature is that of a Debye spectrum with the same mean frequency, and can lie far from the usual one, which rests on the sound waves.", "The dispersion's lines are in the reciprocal axes of the conventional cell, and run from Γ up to the wave that doubles the primitive cell. A point with * is interpolated, which is least sure for the lowest branches, and can make a real mode imaginary. At ζ = 0 the longitudinal modes have their shift for that direction.", "Wavevectors q are in the reciprocal axes of the conventional cell.", "The remaining notes are on the crystal's structure and ground state.", "The gap in r²SCAN is typically 20 to 30% too narrow, by our tests."], "structure": {"cell": {"a": 9.263, "b": 5.772, "c": 7.482}, "sites": [["Rb", "4c", 0.182, 0.25, 0.1608], ["Cl", "4c", 0.0685, 0.25, 0.6901], ["O", "4c", 0.1859, 0.25, 0.5623], ["O", "4c", 0.4312, 0.25, 0.9005], ["O", "8d", 0.0799, 0.0455, 0.8028]], "relaxed_in": "r²SCAN", "starting_structure": "a measured one from the Crystallography Open Database"}, "values": {"has_imaginary_modes": false, "highest_frequency_cm-1": 1194, "optical_frequencies_at_gamma_cm-1": [35, 44, 44, 49, 51, 51, 56, 58, 62, 65, 66, 68, 79, 83, 83, 88, 97, 97, 97, 99, 100, 102, 106, 107, 113, 114, 115, 115, 118, 119, 124, 126, 126, 456, 456, 458, 458, 459, 460, 461, 462, 614, 614, 617, 618, 618, 618, 618, 623, 625, 626, 631, 633, 947, 947, 947, 947, 1080, 1080, 1095, 1095, 1101, 1102, 1110, 1131, 1132, 1136, 1151, 1187], "highest_longitudinal_frequency_at_gamma_cm-1": 1194, "frequencies_at_zone_boundary_cm-1": {"q = (0, 0, 1/2)": [22, 22, 32, 32, 50, 50, 52, 52, 60, 60, 62, 62, 74, 74, 80, 80, 85, 85, 90, 90, 99, 99, 100, 100, 101, 101, 105, 105, 116, 116, 118, 118, 120, 120, 128, 128, 456, 456, 459, 459, 460, 460, 461, 461, 615, 615, 618, 618, 618, 618, 623, 623, 626, 626, 632, 632, 947, 947, 947, 947, 1082, 1082, 1093, 1093, 1106, 1106, 1130, 1130, 1153, 1153, 1170, 1170], "q = (1/2, 0, 0)": [29, 29, 29, 29, 44, 44, 50, 50, 58, 58, 62, 62, 65, 65, 68, 68, 81, 81, 83, 83, 100, 100, 101, 101, 104, 104, 111, 111, 114, 114, 118, 118, 123, 123, 139, 139, 456, 456, 459, 459, 460, 460, 460, 460, 614, 614, 617, 617, 618, 618, 621, 621, 629, 629, 633, 633, 947, 947, 947, 947, 1080, 1080, 1095, 1095, 1102, 1102, 1120, 1120, 1142, 1142, 1191, 1191], "q = (0, 1/2, 0)": [32, 32, 41, 41, 44, 44, 51, 51, 56, 56, 62, 62, 63, 63, 72, 72, 87, 87, 90, 90, 92, 92, 98, 98, 110, 110, 112, 112, 117, 117, 123, 123, 123, 123, 125, 125, 456, 456, 458, 458, 460, 460, 464, 464, 616, 616, 617, 617, 621, 621, 621, 621, 625, 625, 630, 630, 947, 947, 947, 947, 1095, 1095, 1100, 1100, 1116, 1116, 1125, 1125, 1137, 1137, 1160, 1160], "q = (1/2, 0, 1/2)": [33, 33, 40, 40, 46, 46, 50, 50, 54, 54, 68, 68, 68, 68, 80, 80, 82, 82, 89, 89, 97, 97, 101, 101, 101, 101, 106, 106, 114, 114, 119, 119, 121, 121, 128, 128, 456, 456, 459, 459, 459, 459, 460, 460, 615, 615, 618, 618, 619, 619, 621, 621, 630, 630, 630, 630, 947, 947, 947, 947, 1082, 1082, 1093, 1093, 1110, 1110, 1124, 1124, 1145, 1145, 1179, 1179], "q = (0, 1/2, 1/2)": [34, 34, 43, 43, 49, 49, 57, 57, 59, 59, 66, 66, 72, 72, 73, 73, 81, 81, 85, 85, 97, 97, 97, 97, 106, 106, 111, 111, 114, 114, 121, 121, 125, 125, 126, 126, 455, 455, 458, 458, 459, 459, 463, 463, 615, 615, 615, 615, 620, 620, 624, 624, 625, 625, 630, 630, 947, 947, 947, 947, 1090, 1090, 1093, 1093, 1108, 1108, 1135, 1135, 1144, 1144, 1162, 1162], "q = (1/2, 1/2, 0)": [38, 38, 38, 38, 44, 44, 44, 44, 58, 58, 58, 58, 73, 73, 73, 73, 84, 84, 84, 84, 97, 97, 97, 97, 112, 112, 112, 112, 118, 118, 118, 118, 123, 123, 123, 123, 457, 457, 457, 457, 462, 462, 462, 462, 617, 617, 617, 617, 620, 620, 620, 620, 628, 628, 628, 628, 947, 947, 947, 947, 1101, 1101, 1101, 1101, 1114, 1114, 1114, 1114, 1151, 1151, 1151, 1151], "q = (1/2, 1/2, 1/2)": [45, 45, 45, 45, 50, 50, 50, 50, 66, 66, 66, 66, 70, 70, 70, 70, 82, 82, 82, 82, 93, 93, 93, 93, 113, 113, 113, 113, 116, 116, 116, 116, 124, 124, 124, 124, 456, 456, 456, 456, 461, 461, 461, 461, 615, 615, 615, 615, 622, 622, 622, 622, 628, 628, 628, 628, 947, 947, 947, 947, 1090, 1090, 1090, 1090, 1126, 1126, 1126, 1126, 1151, 1151, 1151, 1151]}, "dispersion_cm-1": {"(ζ, 0, 0)": {"ζ = 0": [0, 0, 0, 35, 44, 44, 51, 51, 55, 56, 58, 65, 66, 66, 68, 79, 83, 83, 88, 97, 97, 99, 99, 100, 102, 106, 107, 113, 114, 115, 115, 118, 119, 126, 126, 147, 456, 457, 458, 458, 459, 460, 461, 462, 614, 614, 617, 618, 618, 618, 619, 623, 626, 631, 633, 633, 947, 947, 947, 947, 1080, 1080, 1095, 1095, 1101, 1102, 1110, 1131, 1132, 1151, 1187, 1194], "ζ = 1/4*": [15, 16, 27, 36, 42, 42, 49, 49, 56, 60, 61, 62, 62, 66, 74, 74, 80, 82, 82, 91, 99, 99, 101, 101, 103, 107, 107, 113, 113, 114, 116, 119, 120, 125, 131, 145, 456, 456, 458, 459, 459, 460, 461, 462, 614, 614, 617, 618, 618, 618, 619, 622, 627, 630, 633, 633, 947, 947, 947, 947, 1080, 1080, 1095, 1095, 1102, 1102, 1112, 1128, 1134, 1148, 1188, 1193], "ζ = 1/2": [29, 29, 29, 29, 44, 44, 50, 50, 58, 58, 62, 62, 65, 65, 68, 68, 81, 81, 83, 83, 100, 100, 101, 101, 104, 104, 111, 111, 114, 114, 118, 118, 123, 123, 139, 139, 456, 456, 459, 459, 460, 460, 460, 460, 614, 614, 617, 617, 618, 618, 621, 621, 629, 629, 633, 633, 947, 947, 947, 947, 1080, 1080, 1095, 1095, 1102, 1102, 1120, 1120, 1142, 1142, 1191, 1191]}, "(0, ζ, 0)": {"ζ = 0": [0, 0, 0, 35, 44, 44, 49, 51, 51, 56, 62, 65, 66, 68, 77, 79, 83, 83, 88, 97, 97, 97, 99, 100, 102, 106, 107, 113, 115, 115, 115, 118, 124, 126, 126, 137, 456, 457, 458, 458, 459, 460, 461, 462, 614, 617, 618, 618, 618, 619, 622, 623, 625, 626, 631, 633, 947, 947, 947, 947, 1080, 1095, 1095, 1101, 1102, 1110, 1131, 1132, 1136, 1147, 1151, 1187], "ζ = 1/4*": [18, 27, 40, 42, 43, 44, 44, 47, 53, 56, 60, 63, 67, 72, 75, 76, 83, 85, 86, 90, 94, 96, 96, 103, 105, 107, 111, 113, 116, 117, 119, 120, 121, 126, 127, 131, 455, 457, 457, 458, 460, 461, 462, 463, 614, 617, 617, 618, 618, 619, 622, 623, 625, 626, 630, 632, 947, 947, 947, 947, 1086, 1097, 1097, 1102, 1105, 1118, 1127, 1130, 1133, 1146, 1150, 1177], "ζ = 1/2": [32, 32, 41, 41, 44, 44, 51, 51, 56, 56, 62, 62, 63, 63, 72, 72, 87, 87, 90, 90, 92, 92, 98, 98, 110, 110, 112, 112, 117, 117, 123, 123, 123, 123, 125, 125, 456, 456, 458, 458, 460, 460, 464, 464, 616, 616, 617, 617, 621, 621, 621, 621, 625, 625, 630, 630, 947, 947, 947, 947, 1095, 1095, 1100, 1100, 1116, 1116, 1125, 1125, 1137, 1137, 1160, 1160]}, "(0, 0, ζ)": {"ζ = 0": [0, 0, 0, 35, 44, 44, 49, 51, 51, 56, 58, 62, 66, 68, 72, 79, 83, 83, 89, 97, 97, 99, 100, 102, 106, 107, 110, 113, 114, 115, 115, 118, 119, 124, 126, 140, 456, 457, 458, 458, 459, 460, 461, 462, 614, 614, 617, 618, 618, 619, 623, 625, 625, 626, 631, 633, 947, 947, 947, 947, 1080, 1080, 1095, 1095, 1101, 1110, 1131, 1132, 1136, 1151, 1162, 1189], "ζ = 1/4*": [12, 18, 31, 36, 42, 46, 46, 52, 58, 60, 62, 63, 64, 72, 75, 81, 84, 85, 88, 91, 98, 99, 99, 102, 104, 106, 108, 109, 114, 116, 117, 118, 119, 124, 125, 136, 455, 456, 458, 459, 459, 460, 461, 462, 614, 615, 617, 618, 618, 618, 623, 624, 625, 626, 632, 633, 947, 947, 947, 947, 1081, 1081, 1094, 1094, 1102, 1109, 1131, 1131, 1142, 1157, 1160, 1183], "ζ = 1/2": [22, 22, 32, 32, 50, 50, 52, 52, 60, 60, 62, 62, 74, 74, 80, 80, 85, 85, 90, 90, 99, 99, 100, 100, 101, 101, 105, 105, 116, 116, 118, 118, 120, 120, 128, 128, 456, 456, 459, 459, 460, 460, 461, 461, 615, 615, 618, 618, 618, 618, 623, 623, 626, 626, 632, 632, 947, 947, 947, 947, 1082, 1082, 1093, 1093, 1106, 1106, 1130, 1130, 1153, 1153, 1170, 1170]}}, "density_of_states": {"bin_width_cm-1": 100, "percent_of_modes": [32, 18, 0, 0, 11, 0, 17, 0, 0, 6, 5, 12]}, "mean_frequency_cm-1": 436, "mean_frequency_by_element_cm-1": {"Rb": 74, "Cl": 648, "O": 473}, "debye_temperature_of_the_mean_frequency_K": 836, "widest_gap_cm-1": 314, "branch_groups": [{"branches": 36, "range_cm-1": [0, 147], "kinetic_energy_percent": {"O": 55, "Rb": 33, "Cl": 12}}, {"branches": 8, "range_cm-1": [455, 464], "kinetic_energy_percent": {"O": 100}}, {"branches": 12, "range_cm-1": [612, 633], "kinetic_energy_percent": {"O": 80, "Cl": 20}}, {"branches": 4, "range_cm-1": [947, 948], "kinetic_energy_percent": {"O": 100}}, {"branches": 12, "range_cm-1": [1080, 1194], "kinetic_energy_percent": {"O": 56, "Cl": 44}}], "zero_point_energy_meV_per_atom": 81.1, "vibrational_free_energy_meV_per_atom": {"50 K": 80, "100 K": 75, "200 K": 58, "298 K": 33, "600 K": -74, "1000 K": -269}, "vibrational_entropy_J_per_K_mol_atoms": {"50 K": 5.4, "100 K": 12.1, "200 K": 20.9, "298 K": 27.1, "600 K": 40.8, "1000 K": 52.4}, "isochoric_heat_capacity_J_per_K_mol_atoms": {"50 K": 7.9, "100 K": 11.2, "200 K": 14.4, "298 K": 17.1, "600 K": 21.7, "1000 K": 23.6}, "isochoric_specific_heat_at_298_K_J_per_g_K": 0.554, "mean_on_site_force_constant_N_per_m": {"Rb": 33, "Cl": 1328, "O": 346}, "rms_displacement_along_one_axis_at_298_K_Å": {"Rb": 0.178, "Cl": 0.164, "O": 0.213}, "rms_displacement_along_one_axis_at_0_K_Å": {"Rb": 0.057, "Cl": 0.055, "O": 0.082}, "rms_displacement_by_axis_at_298_K_Å": {"Rb": {"a": 0.164, "b": 0.201, "c": 0.168}, "Cl": {"a": 0.16, "b": 0.178, "c": 0.153}, "O": {"a": 0.214, "b": 0.22, "c": 0.206}}}, "measured": ["Measured: standard entropy 161.1 J/(mol K) (298 K).", "Measured: standard entropy 39.2 cal/(mol K) (298 K)."], "ground_state": {"method": "r²SCAN", "program": "dft", "energy_above_hull_meV_per_atom": 19, "magnetic_order": "none"}, "notes_on_the_results": {"notes": ["The zone's boundary is listed only where a wave doubles the cell. The softest mode there has 44% of its kinetic energy on Rb, 40% on O and 16% on Cl, and moves the atoms mostly along b. O moves furthest."]}, "run_times": {"this_property": ["r²SCAN single point (24 atoms, 32 k-points): 21 s on 4 vCPUs (AMD EPYC).", "r²SCAN single point, 93 runs: from 4 s (24 atoms, 32 k-points) to 25 s (48 atoms, 16 k-points) on 16 vCPUs, summing to 23 min.", "r²SCAN DFPT permittivity and Born charges with their ground state (24 atoms, 24 k-points, further k-points of its own for the field's response): 17 s on 16 vCPUs (AMD EPYC).", "phonopy, phonon spectrum and thermal properties from given force constants (24 atoms): 6 s on 4 vCPUs (AMD EPYC).", "phonopy, phonon density of states from given force constants (24 atoms): 3 s on 4 vCPUs (AMD EPYC).", "phonopy, phonon dispersion from given force constants (24 atoms): 3 s on 4 vCPUs (AMD EPYC).", "Together these used 6.2 vCPU-hours."]}}